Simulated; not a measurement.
{"formula": "AgGaSe2", "space_group": "I-42d", "property": "point defect", "of": {"defect": "F on Se's site"}, "method": {"name": "HSE06 supercell at one k-point, with the atoms held where r²SCAN left them after a search in PBEsol, and corrected for its size", "program": "VASP 6.6.1, with our DFT code for the band gap and the permittivities, and pydefect 0.10.1 for the correction", "known_error": "Twenty donors' levels were 0.13 eV from measured ones on average, but the eight deeper than 0.1 eV were 0.3 off and the worst 1.2."}, "notes": ["Charges from +1 to −1 were calculated, in a supercell of 48 atoms whose images lie 11.0 Å apart. There, at one mean-value k-point, away from Γ, VASP relaxed eight defect structures with PBEsol, and then, with r²SCAN, the best at each charge that the defect held. A relaxation stops, often at its first step in the second functional, once it is predicted to gain under 4 meV more in the first or 8 meV in the second, and that gain is counted. One that runs out of steps may have up to 50 meV left. The size correction (after Kumagai and Oba) uses a static permittivity of 10.6.", "Only the nearest neighbours are listed, so longer bonds may be left out.", "The remaining notes are on the crystal's structure and ground state.", "r²SCAN puts Cu's and Ag's filled d levels too high, so such a compound's gap is typically 0.6 to 1.1 eV too narrow, and can close."], "caution": "Some of these results are doubtful; see the notes after them.", "structure": {"cell": {"a": 6.016, "c": 10.995}, "sites": [["Ag", "4a", 0, 0, 0], ["Ga", "4b", 0, 0, 0.5], ["Se", "8d", 0.2823, 0.25, 0.125]], "relaxed_in": "r²SCAN", "starting_structure": "a measured one from the Crystallography Open Database"}, "values": {"host_band_gap_eV": 1.4, "stable_charges": [1, -1], "further_charges_may_be_stable": true, "transition_levels": [{"charges": "+1/-1", "above_valence_band_eV": 1.34, "below_conduction_band_eV": 0.06}]}, "ground_state": {"method": "r²SCAN", "program": "our DFT code", "energy_above_hull_meV_per_atom": 0, "magnetic_order": "none"}, "notes_on_the_results": {"notes": ["VASP then ran HSE06 on three of the defect's structures and on the perfect cell, with the atoms held. Those are the states that were stable in r²SCAN or might become so, and the hybrid hasn't tested any other charge. The valence-band top is the perfect cell's highest level, moved by r²SCAN's step from its k-point to the true top, and the gap of 1.4 eV is HSE06's by our DFT code.", "As the Fermi level rises through the gap, the defect's charge goes from +1 to −1. (+1/−1) lies 1.34 eV above the valence-band top and 0.06 eV below the conduction-band bottom. It takes more than one electron at once, but there the charge 0 lies 0.05 eV higher by a hydrogen-like estimate, so near that a negative U isn't shown.", "Counting from the valence-band top, the study from r²SCAN's energies, in the same gap, has (+1/−1) at 1.12 eV.", "At a charge of +1, it has 2 Ga at 2.00 Å, where Se had 2 Ga at 2.42 Å and 2 Ag at 2.65 Å, and lies 0.9 Å off the site. At a charge of −1, it has 1 Ga at 1.84 Å and 2 Ag at 2.51 to 2.75 Å, where Se had 2 Ga at 2.42 Å and 2 Ag at 2.65 Å, and lies 1.1 Å off the site, and one Ga atom has moved 0.9 Å towards the defect's site.", "The level (+1/−1) lies so near the conduction-band bottom that the charge −1 may not be stable."]}, "run_times": {"this_property": ["Our DFT code, r²SCAN single point (8 atoms, 75 k-points): 5 s on 4 vCPUs (Intel Xeon 6975P-C).", "Our DFT code, HSE06 single point with band energies (8 atoms, 75 k-points, bands at 2 k-points): 47 s on 16 vCPUs (AMD EPYC).", "Our DFT code, r²SCAN single point with band energies (8 atoms, 5×5×5 k-mesh, bands at 4 k-points): 12 s on 4 vCPUs (AMD EPYC).", "Our DFT code, r²SCAN DFPT Γ-point phonons, permittivity and Born charges with their ground state (8 atoms, 5×5×5 k-mesh, 5×5×5 k-mesh for the density and further k-points of its own for the field's response): 45 s on 16 vCPUs (AMD EPYC).", "pydefect, finite-size charge corrections, 10 runs: 2 to 3 s each on 4 vCPUs (AMD EPYC), summing to 21 s.", "Its runs, timed or not, include those on the perfect crystal, and the semilocal search for the defect's structures."]}}